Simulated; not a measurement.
{"fragment": "CHC(CH)N", "formula": "C3H2N", "covered_by": "Si*, 18 in the cell, or 16.1 a nm²", "face": "CoSi₂(111)", "about": "Part of a network of reactions for the thermal atomic layer deposition of CoSi2 on itself. The slab was cut from the crystal at rev-vdW-DF2's lattice (a = 5.349 Å), and is 10.7 Å thick, with its lowest 50% of atoms held and Si outermost. In rev-vdW-DF2 it had the lowest surface energy of 18 endings of 9 low-index faces that aren't polar, each in its smallest cell, at chemical potentials midway between those of the film's equilibria with its two neighbouring solids. In rev-vdW-DF2's tests of this slab with Cl, CO and an adatom, a finer k-mesh than the energies' moved an energy of adsorption by up to 0.02 eV (1.6%), a wider cell (where the site was the same) by 0.01 eV (1.2%), and more held layers by 0.09 eV (7.5%), where the percentages are of those energies' mean size.", "method": "Plane-wave PAW DFT in our DFT code. rev-vdW-DF2 made the structures and vibrations, from starts that learned potentials proposed, and r²SCAN+rVV10, optB88-vdW and RPBE are single points on those structures. optB88-vdW is close kin to rev-vdW-DF2, so their agreement shows little. RPBE has no dispersion, so it binds large fragments too weakly, to the slab and to each other. A star marks what is adsorbed. Energies are electronic, with no zero-point energy unless they say so. PET-MAD ran with D3 dispersion. The slab is Co36Si72, with its lowest 54 atoms held, in a cell of 1.12 nm² by 30 Å, with a dipole correction. Its k-mesh is 2×2 shifted for structures and 3×3 shifted for energies, which are extrapolated from a Gaussian smearing of 0.2 eV. Each energy had a search for lower electronic states. rev-vdW-DF2's also tested for a magnet, and the other methods have spin only where it found one. In a bond or a structure the slab's atoms are marked (s) and the layer's (l), and z is from the slab's highest atom under the layer alone. Atoms count as bonded within 1.22 times the sum of their covalent radii plus 0.1 Å, and hollows of different stacking aren't told apart. Wavenumbers are with the slab held still, so by the reduced mass the stretch of a bond to one of its atoms is too low, by up to about half where that atom is much the lighter. The layer is held still too, so the stretch of a heavy atom's bond to one of its light atoms can be several times too low. The layer serves as the surface. Its atoms stay near their places in the lowest arrangement found in which all touch the slab, and none of the slab's moves by over about 1.8 Å. Each energy is taken against that layer alone. Whatever the equation names is added to the whole layer. Whether such a layer would form, or last at a process's temperature, isn't tested here.", "the_layer_alone_in_rev-vdW-DF2": {"copies_by_their_bonds": {"Si to 1 Si": 9, "Si to 1 Co and 3 Si": 9}, "contacts_of_bonding_length_between_copies": {"Si–Si": 27}}, "known_errors": ["Against 9 binding energies of H, O and small molecules on Ru, Rh and Ir, derived from measurements, the mean absolute error was 0.33 eV (29% of the mean size) in rev-vdW-DF2, 0.49 (43%) in r²SCAN+rVV10, 0.33 (29%) in optB88-vdW and 0.29 (25%) in RPBE. In rev-vdW-DF2, all of them were too strong. RPBE's error is mostly that of NH₃ and two alkanes, which it binds too weakly or not at all. In rev-vdW-DF2, 7 differences between them of over 0.2 eV (0.61 on average) were 25% off, and 100% had the right sign. So rev-vdW-DF2 missed our pass mark (0.2 eV and 25%, with differences under 50% off and 85% right in sign). Trends between faces are barely tested. No measured case had a halogen, a precursor or a large ligand, or was on Mo or a compound.", "That check is of clean faces. Among spectators only two values were checked, water's binding among O on Ru and CO's barrier to burning among O on Rh (with 0.44 of a layer, against the measured 0.5), and the mean absolute error was 0.18 eV (20% of the mean size) in rev-vdW-DF2, 0.33 (37%) in r²SCAN+rVV10, 0.18 (21%) in optB88-vdW and 0.27 (30%) in RPBE. These are too few for a pass.", "A lower arrangement may exist. A fragment that is no step's reactant has seldom had such a start.", "Of 161 random states and tops on covered faces, a search twice as long from another seed found one lower by over 0.1 eV for 29 (18%), by 1.12 eV at most, and only a higher one for 25. It found one for 1 of the 2 that had none.", "In 14 random cases with no spin in the narrower cells, VASP's r²SCAN+rVV10 gave the saddles' heights over their two ends within 0.008 eV of this program's on average (1.0% of their mean size), and 0.04 eV at worst."], "search": "The learned potential PET-MAD relaxed 112 starts, and then 64 changes to the lowest. Another learned potential relaxed the lowest again, with more starts. DFT relaxed 5 of the proposed structures.", "reaction": "3 CH4(g) + NH3(g) → CHC(CH)N* + 6.5 H2(g)", "its_energy_eV": {"covered": {"rev-vdW-DF2": 5.74, "r²SCAN+rVV10": 6.25, "optB88-vdW": 5.63, "RPBE": 7.07, "range": "1.44 eV, 23% of their mean size (0.62 eV without RPBE)", "signs": "agree"}, "clean": {"rev-vdW-DF2": 4.37, "r²SCAN+rVV10": 4.75, "optB88-vdW": 4.4, "RPBE": 5.72}}, "rise_from_the_clean_face_eV": {"rev-vdW-DF2": 1.37, "r²SCAN+rVV10": 1.5, "optB88-vdW": 1.23, "RPBE": 1.35, "range": "0.27 eV, 20% of their mean size (0.27 eV without RPBE)", "signs": "agree"}, "in_rev-vdW-DF2": {"bonded": "C to 1 Si (×3); N to 2 Si", "bonded_on_the_clean_face": "C to 1 Co and 1 Si (×2); N to 1 Co and 1 Si", "bonds_to_the_slab_Å": {"C1–Si(l)": [1.85], "C3–Si(l)": [2.29], "C4–Si(l)": [1.85], "N6–Si(l)": [1.72, 1.78]}, "own_bonds_Å": {"C1–H2": 1.09, "C1–C3": 1.42, "C3–C4": 1.4, "C4–H5": 1.09, "C3–N6": 1.43}, "bader_charge_e": -2.99, "bader_charges_e": {"C1": -0.78, "H2": 0.07, "C3": 0.3, "C4": -0.8, "H5": 0.06, "N6": -1.84}, "work_function_eV": {"the_layer_alone": 5.13, "with_it": 4.86}, "structure_Å": "C1 0.00 0.00 4.50; H2 -0.12 0.28 5.55; C3 -0.39 -1.21 3.87; C4 -1.00 -2.43 4.17; H5 -1.20 -2.76 5.19; N6 -0.12 -0.97 2.48; Si(l) 0.38 0.70 2.83; Si(l) -1.51 -3.26 2.60; Si(l) 0.44 -2.24 1.47"}, "run_times": ["a search for a fragment's layers with the learned potential PET-MAD (134 atoms): 4,875 s on 16 vCPUs (AMD EPYC).", "anneals by molecular dynamics, and relaxations with a learned potential, and not DFT (126 atoms): 145 s on one shared H100.", "relaxations with a learned potential, and not DFT, 2 runs (126 to 132 atoms): 2 to 30 s each on one shared H100.", "rev-vdW-DF2 relaxation of a slab in our DFT code, 8 runs (126 to 132 atoms): 55 to 237 s each on 16 vCPUs (AMD EPYC, Intel Xeon).", "rev-vdW-DF2 single point on a slab in our DFT code, with a search for lower electronic states, 5 runs (126 to 132 atoms): 33 to 954 s each on 16 vCPUs (AMD EPYC, Intel Xeon).", "a search for a fragment's poses with the learned potential PET-MAD (132 atoms): 770 s on 16 vCPUs (Intel Xeon).", "r²SCAN+rVV10 single point on a slab in our DFT code, with a search for lower electronic states, 2 runs (126 to 132 atoms): 212 to 220 s each on 16 vCPUs (AMD EPYC).", "optB88-vdW single point on a slab in our DFT code, with a search for lower electronic states, 2 runs (126 to 132 atoms): 60 to 64 s each on 16 vCPUs (AMD EPYC).", "RPBE single point on a slab in our DFT code, with a search for lower electronic states, 2 runs (126 to 132 atoms): 48 to 60 s each on 16 vCPUs (AMD EPYC).", "rev-vdW-DF2 force constants of an adsorbate by finite differences in our DFT code (132 atoms): 1,506 s on 16 vCPUs (Intel Xeon)."]}